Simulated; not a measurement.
{"formula": "Zr2Ir2Ga", "space_group": "C2/c", "property": "plasma frequency and Fermi velocity", "method": {"name": "r²SCAN", "program": "The DFT code and BoltzTraP2 26.3.1", "known_error": "In our tests on 28 metals, its plasma frequencies missed the measured ones by 13% in the median and were mostly too high, most of all in the magnets Fe and FeSn, at 1.7 and 2.6 times the measured."}, "notes": ["BoltzTraP2 interpolated the bands from 6954 irreducible k-points. The sums over the Fermi surface are at 300 K, without spin–orbit coupling. The plasma frequency is Drude's, unscreened. All electrons are taken to have one mean free path λ, which isn't calculated. Correlations that make electrons heavier are left out."], "values": {"plasma_frequency_eV": 3.24, "rms_fermi_velocity_1e5_m_per_s": 3.2, "resistivity_times_mean_free_path_1e-16_ohm_m2": 16.3, "lowest_plasma_frequency_eV": 2.44, "highest_plasma_frequency_eV": 4.07, "resistivity_times_mean_free_path_along_best_axis_1e-16_ohm_m2": 11.2, "resistivity_times_mean_free_path_along_worst_axis_1e-16_ohm_m2": 26.1}, "structure": {"cell": {"a": 9.549, "b": 5.549, "c": 6.982, "beta": 106.79}, "sites": [["Zr", "8f", 0.1571, 0.1299, 0.1549], ["Ir", "8f", 0.1307, 0.3857, 0.4901], ["Ga", "4e", 0, 0.7148, 0.25]], "relaxed_in": "r²SCAN", "starting_structure": "a calculated one from the Alexandria database"}, "ground_state": {"method": "r²SCAN", "program": "dft", "energy_above_hull_meV_per_atom": 89, "magnetic_order": "none"}, "notes_on_the_results": {"notes": ["The plasma frequency is 4.07 eV at 9° from c, 3.01 along b and 2.44 at 9° from the normal to the bc plane, with a root mean square of 3.24. On their own k-mesh, these sums have 0.70 states per eV and atom at the Fermi level.", "The resistivity times λ is 11.2 × 10⁻¹⁶ Ω m² at 9° from c, 17.6 along b and 26.1 at 9° from the normal to the bc plane, with a harmonic mean of 16.3."]}, "run_times": {"this_property": ["r²SCAN single point with band energies, 15 runs (10 atoms, 240 k-points): from 15 s (bands at 128 k-points) to 82 s (bands at 320 k-points) on 16 vCPUs (Intel Xeon), summing to 11 min.", "BoltzTraP2, band interpolation and Boltzmann transport, 4 runs (10 atoms, 7 bands): from 4 s (320 irreducible k-points) to 46 s (2,414 irreducible k-points) on 4 vCPUs (AMD EPYC), summing to 61 s.", "BoltzTraP2, band interpolation and Boltzmann transport (10 atoms, 7 bands, 6,954 irreducible k-points): 2.4 min on 32 vCPUs (AMD EPYC).", "Together these used 4.1 vCPU-hours."]}}